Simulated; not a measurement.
{"formula": "EuAg4In8", "space_group": "I4/mmm", "property": "Bader charges", "method": {"name": "r²SCAN, with Bader's analysis of the density", "program": "our DFT code", "known_error": "In our tests on over 100 crystals, our DFT code's and VASP's mean charges of an element differed by 0.01 e in the median, and by about 0.3 e at most, in perchlorates, where our DFT code's match a calculation with all the electrons."}, "notes": ["A Bader charge is not an oxidation state: in a salt it's usually smaller, and in an alloy it also counts how the atoms share the space.", "Our own script averages the atoms' charges, and gives any maximum of the density on a bond between two like atoms of a non-metal or metalloid to those atoms.", "Electrons between the atoms, as in an electride, count as an atom's unless the density has a maximum there.", "The remaining notes are on the crystal's structure and ground state.", "r²SCAN puts Eu's filled 4f levels too high, which narrows the gap of a compound of divalent Eu or closes it, and its volume can be 5% too small.", "r²SCAN can choose the wrong magnetic order in a metal."], "caution": "The crystal's structure or ground state is in some doubt; see the notes after the results.", "values": {"mean_charges_e": {"Eu": 1.26, "Ag": -0.35, "In": 0.02}, "mean_basin_volumes_Å3": {"Eu": 22.8, "Ag": 20.7, "In": 23.7}}, "structure": {"cell": {"a": 10.027, "c": 5.876}, "sites": [["Eu", "2a", 0, 0, 0], ["Ag", "8f", 0.25, 0.25, 0.25], ["In", "8i", 0.3459, 0, 0], ["In", "8j", 0.2846, 0.5, 0]], "relaxed_in": "r²SCAN", "starting_structure": "a measured one from the Crystallography Open Database"}, "ground_state": {"method": "r²SCAN", "program": "our DFT code", "energy_above_hull_meV_per_atom": 27, "magnetic_order": "antiferromagnetic"}, "notes_on_the_results": {"notes": ["The remaining notes are on the crystal's structure and ground state.", "Its volume ends 7% larger than in the measured structure from which it began, which is beyond the usual error."]}, "run_times": {"this_property": ["Our DFT code, r²SCAN single point with Bader charges (26 atoms, 160 k-points, spin-polarised): 89 s on 16 vCPUs (AMD EPYC)."]}}